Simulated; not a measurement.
{"material": "amorphous Ta₈₂Si₁₈ oxide", "family": "amorphous high-κ oxides", "design": {"base": "Ta", "second": "Si", "second_percent": 18, "third": null, "third_percent": 0, "fourth": null, "fourth_percent": 0, "nitrogen": 0}, "nominal_atomic_percent": {"O": 70.67, "Si": 5.28, "Ta": 24.05}, "method": "One cell of this glass, which learned potentials quenched from the melt and DFT then relaxed. One cell's values scatter about the glass's. Springs kept the hot anions from pairing. So fast a quench leaves more disorder than a real glass has, and the composition may really crystallise or unmix. VASP then calculated the cells in r²SCAN+rVV10 at one k-point, without spin. A learned potential proposes how the ions follow a strain or a field, and directions in which it slides are pinned. That can leave one cell's modulus a fifth too high. The moduli are Voigt's averages, an upper bound. Neighbours are counted within 1.32 times the cation's usual distance to its three nearest anions, and their means are over the cations. The mean bond length averages each kind of bond's median. The formation energy is from the elements' crystals and molecules, with no correction. The electrons' responses are plain r²SCAN's. The spectrum is of independent electrons on a finer mesh, with the empty bands raised by HSE06's shift. Tauc's line is fitted where α is 30,000 to 200,000 per cm, and no gap is given where it ends well below the cells' lowest transitions. The index is at 633 nm, from ε∞ in a finite field, with that spectrum's dispersion.", "check_against_measurements": {"summary": "Against measurements on dense films and bulk glasses of oxides and oxynitrides, this method's mean error, and its root-mean-square error in a change, were: density 1% low and 5% (45 cases); Young's modulus 18% low and 21% (29 cases); index 1% high and 3% (34 cases); dielectric constant κ 3% low and 37% (76 cases); Tauc gap 13% low and 23% (31 cases, and 1 with no value). Over amorphous materials of all sorts, they were 1% high and 2% for 50 bond lengths, and 1% high and 13% for 53 coordination numbers. No formation energy or thermal conductivity was compared.", "properties": {"density": {"bar": "met", "least_change_taken_as_resolved": "12%"}, "Young's modulus": {"bar": "missed, with an error in a change of 21% (23% among films), against a bar of 11% and 64% for predicting no change", "least_change_taken_as_resolved": "26%"}, "refractive index": {"bar": "missed, with an error in a change of 4.1% among films, against a bar of 3.5% and 19% for predicting no change", "least_change_taken_as_resolved": "7%"}, "dielectric constant κ": {"bar": "missed, with an error in a change of 37% (45% among films), against a bar of 15% and 90% for predicting no change", "least_change_taken_as_resolved": "57%"}, "Tauc gap": {"bar": "missed, with an error in a change of 23%, against a bar of 9% and 39% for predicting no change", "least_change_taken_as_resolved": "26%"}, "mean bond length": {"bar": "missed, with an error in a change of 2.7% among films, against a bar of 2% and 22% for predicting no change", "least_change_taken_as_resolved": "4%"}, "mean coordination number": {"bar": "missed, with an error in a change of 13% (15% among films), against a bar of 10% and 69% for predicting no change", "least_change_taken_as_resolved": "17%"}}}, "atoms_in_the_cell": {"O": 70, "Si": 5, "Ta": 24}, "density_g_per_cm3": 6.816, "youngs_modulus_gpa": 66.378, "mean_coordination": 5.103, "mean_bond_length_angstrom": 1.895, "formation_energy_ev_per_atom": -2.987, "static_dielectric_constant": 15.475, "refractive_index": 2.02, "tauc_gap_ev": 4.833, "bulk_modulus_gpa": 46.122, "shear_modulus_gpa": 26.338, "electronic_dielectric_constant": 3.922, "hse06_gap_between_levels_at_gamma_ev": 4.776, "failures": [], "structure_from_the_learned_potential": {"cubic_cell_side_angstrom": 11.196, "positions_angstrom": {"O": [[4.244, 7.534, 8.456], [2.942, 5.051, 8.442], [6.327, 10.601, 7.909], [2.697, 11.16, 6.685], [9.22, 6.462, 8.331], [4.632, 8.0, 3.177], [8.012, 2.892, 3.658], [2.745, 9.386, 4.477], [10.958, 7.564, 4.523], [5.288, 2.832, 3.64], [5.219, 6.477, 5.258], [2.243, 8.08, 9.825], [1.118, 1.807, 5.395], [9.718, 6.339, 2.717], [5.634, 6.326, 1.012], [6.774, 6.176, 9.797], [8.126, 4.579, 1.231], [7.867, 7.144, 4.721], [5.796, 4.485, 8.023], [2.692, 3.143, 3.602], [9.634, 3.117, 5.76], [2.557, 6.571, 3.591], [0.753, 7.893, 7.712], [0.853, 4.71, 2.163], [1.864, 2.095, 9.289], [5.171, 8.798, 0.609], [9.773, 1.019, 4.008], [2.917, 7.011, 0.761], [10.723, 0.646, 0.769], [8.08, 0.309, 1.945], [6.466, 8.821, 9.705], [0.72, 5.936, 9.288], [9.97, 5.565, 0.046], [0.548, 0.011, 8.071], [2.519, 9.716, 1.299], [7.408, 5.172, 6.158], [5.569, 10.854, 2.543], [2.27, 4.157, 11.041], [0.538, 4.891, 4.757], [1.675, 10.996, 10.32], [9.229, 9.36, 5.648], [9.172, 0.668, 6.732], [0.728, 7.487, 1.823], [11.005, 3.104, 10.364], [8.215, 7.351, 0.787], [4.131, 2.922, 5.977], [3.605, 0.874, 4.316], [6.574, 5.309, 3.468], [8.683, 2.143, 0.077], [3.994, 10.264, 8.871], [1.069, 0.154, 3.138], [0.4, 10.323, 5.593], [4.437, 0.313, 11.088], [6.974, 0.182, 10.766], [3.985, 4.652, 2.004], [4.831, 8.964, 6.15], [2.022, 1.902, 1.142], [6.456, 1.966, 8.888], [7.635, 9.251, 3.238], [4.163, 1.532, 8.402], [10.132, 9.499, 2.779], [7.233, 0.367, 4.465], [8.423, 4.147, 9.118], [9.751, 9.194, 8.315], [6.819, 7.415, 7.47], [2.716, 7.075, 6.355], [10.978, 8.338, 10.668], [6.443, 2.314, 1.211], [6.847, 2.357, 6.269], [0.622, 3.746, 7.589]], "Si": [[6.734, 6.028, 4.929], [9.028, 6.016, 1.314], [7.507, 1.211, 0.673], [7.102, 10.735, 3.092], [3.915, 2.449, 4.427]], "Ta": [[2.548, 0.291, 8.484], [2.027, 11.075, 4.852], [5.635, 0.352, 9.37], [6.583, 7.5, 11.053], [5.578, 8.771, 7.918], [0.95, 1.377, 10.933], [10.507, 0.074, 2.612], [9.17, 8.354, 4.155], [4.089, 6.575, 2.069], [8.365, 1.678, 5.301], [3.829, 7.843, 5.001], [0.265, 3.366, 5.81], [2.342, 3.734, 1.799], [7.464, 5.681, 8.018], [0.609, 6.35, 3.401], [5.444, 2.803, 7.426], [10.587, 7.621, 8.945], [1.531, 8.35, 0.355], [1.513, 4.185, 9.306], [6.705, 3.58, 2.665], [9.253, 3.841, 10.698], [2.449, 6.938, 8.245], [4.347, 10.268, 1.223], [10.383, 10.457, 7.001]]}}, "structure_relaxed_by_dft": {"cubic_cell_side_angstrom": 11.093, "positions_angstrom": {"O": [[4.317, 7.415, 8.28], [2.997, 4.941, 8.312], [6.329, 10.565, 7.729], [2.538, 10.832, 6.687], [9.306, 6.347, 8.0], [4.656, 7.903, 3.112], [7.816, 3.027, 3.616], [2.569, 9.239, 4.368], [10.703, 7.431, 4.503], [5.225, 2.691, 3.679], [5.122, 6.419, 5.253], [2.407, 7.927, 9.808], [1.08, 1.728, 5.384], [9.796, 5.919, 2.598], [5.499, 6.298, 0.74], [7.076, 6.234, 9.657], [8.0, 4.517, 1.111], [7.789, 6.992, 4.485], [5.785, 4.569, 8.015], [2.667, 3.059, 3.577], [9.532, 3.245, 5.695], [2.618, 6.409, 3.558], [0.839, 7.936, 7.746], [0.969, 4.664, 2.09], [1.913, 2.041, 9.242], [5.293, 8.856, 0.626], [9.642, 1.166, 3.952], [2.903, 6.835, 0.896], [10.538, 0.532, 0.724], [7.987, 0.346, 1.978], [6.427, 8.784, 9.534], [0.798, 5.862, 9.211], [9.805, 5.567, 10.96], [0.434, 0.161, 8.123], [2.544, 9.641, 1.324], [7.301, 5.08, 5.968], [5.452, 10.905, 2.581], [2.399, 4.085, 10.922], [0.67, 4.84, 4.756], [1.681, 10.78, 10.22], [8.928, 9.296, 5.831], [9.04, 0.793, 6.709], [0.755, 7.517, 1.945], [10.927, 3.064, 10.266], [8.154, 7.306, 0.957], [4.032, 2.968, 5.99], [3.516, 0.804, 4.442], [6.228, 5.362, 3.287], [8.597, 2.114, 0.026], [4.037, 10.103, 8.768], [0.988, 0.164, 3.112], [0.226, 10.226, 5.617], [4.373, 0.385, 10.934], [6.944, 0.115, 10.679], [4.157, 4.396, 1.924], [4.756, 8.937, 6.002], [1.891, 1.83, 1.088], [6.345, 2.023, 8.913], [7.45, 9.244, 3.344], [4.126, 1.455, 8.266], [9.949, 9.44, 2.873], [7.121, 0.488, 4.498], [8.413, 4.042, 8.835], [9.643, 9.12, 8.398], [6.86, 7.386, 7.277], [2.638, 6.998, 6.274], [10.984, 8.209, 10.62], [6.317, 2.264, 1.151], [6.746, 2.439, 6.291], [0.622, 3.668, 7.557]], "Si": [[6.593, 5.968, 4.795], [8.952, 5.897, 1.249], [7.437, 1.198, 0.656], [6.964, 10.734, 3.148], [3.844, 2.382, 4.48]], "Ta": [[2.555, 0.233, 8.441], [1.885, 10.935, 4.84], [5.627, 0.313, 9.259], [6.611, 7.494, 10.932], [5.598, 8.722, 7.728], [0.845, 1.269, 10.758], [10.308, 0.109, 2.593], [8.996, 8.391, 4.28], [4.165, 6.369, 2.13], [8.257, 1.825, 5.267], [3.727, 7.769, 4.898], [0.284, 3.335, 5.778], [2.398, 3.608, 1.748], [7.508, 5.645, 7.823], [0.545, 6.247, 3.366], [5.359, 2.884, 7.438], [10.544, 7.518, 8.882], [1.619, 8.23, 0.409], [1.581, 4.103, 9.226], [6.454, 3.565, 2.57], [9.142, 3.801, 10.478], [2.521, 6.848, 8.173], [4.336, 10.253, 1.206], [10.183, 10.44, 7.081]]}}, "run_times": ["melt and quench on the learned potential PET-MAD-S 1.6, 6 runs (99 to 102 atoms): 7,066 to 9,658 s each on 4 vCPUs (AMD EPYC).", "r²SCAN+rVV10 relaxation in VASP, 6 runs (99 to 102 atoms): 290 to 2,780 s each on 16 vCPUs (AMD EPYC, Intel Xeon).", "r²SCAN response to a field in VASP, 4 runs (99 to 102 atoms): 1,346 to 3,065 s each on 16 vCPUs (AMD EPYC, Intel Xeon).", "r²SCAN response to a field in VASP (again, by damped steps, as the Born charges had missed their sum rule), 2 runs (99 atoms): 4,048 to 5,493 s each on 16 vCPUs (AMD EPYC).", "r²SCAN+rVV10 force constants in VASP, 4 runs (99 to 102 atoms): 420 to 906 s each on 16 vCPUs (AMD EPYC, Intel Xeon).", "r²SCAN+rVV10 elastic constants in VASP, 5 runs (99 to 102 atoms): 824 to 1,738 s each on 16 vCPUs (AMD EPYC, Intel Xeon).", "HSE06 levels in VASP, 4 runs (99 to 102 atoms): 194 to 298 s each on 16 vCPUs (AMD EPYC, Intel Xeon).", "r²SCAN optical spectrum in VASP, 4 runs (99 to 102 atoms): 552 to 1,237 s each on 16 vCPUs (AMD EPYC, Intel Xeon).", "r²SCAN+rVV10 elastic constants in VASP, with no result: 1,776 s on 16 vCPUs (AMD EPYC)."]}